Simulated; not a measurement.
{"formula": "Hf2TiBi2", "space_group": "Cmc2_1", "property": "relaxed structure and formation energy", "method": {"name": "r²SCAN", "program": "dft", "known_error": "On compounds other than oxides and halides in our tests, it missed measured formation enthalpies by 0.06 eV per atom and volumes by 1.6% on average. Its competing phases and elements may have used any of our builds. Put on one zero, their energies agreed within 0.13 meV per atom in nine of ten, but about one magnetic run in fifty ended in another state."}, "notes": ["A learned potential took the relaxation's first steps, and DFT finished it. No distortion of lower symmetry was looked for, except any that an order of spins or orbitals brings, so the crystal may be unstable against one.", "The values with spin–orbit coupling rest on a further run, with no atom moved and the spins started along c. All the others leave it out. In our tests on four compounds of Pb, formation energies lay 0.12 eV per atom below measured enthalpies on average without the coupling, and 0.03 below with it.", "The hull is built from a list of measured and predicted phases of these elements, in the same method. Most of those were relaxed by a learned potential and then loosely by DFT, which in a few left the potential's cell as it was.", "In our tests the cohesive energies of 22 transition metals missed by 0.4 eV per atom on average, and a compound carries its elements' errors in proportion.", "Without spin–orbit coupling, which lowers free atoms of Tl, Pb, Bi and Po, the cohesive energy is too high.", "The states at the Fermi level are averaged over about 0.1 eV.", "A label such as Hf1 counts that element's sites, in the structure's order.", "The formation energy is relative to hcp Hf, ω-Ti (lower in r²SCAN than its usual form) and rhombohedral Bi.", "Our list of phases has no other structure of this formula, so none was compared."], "caution": "Some of these results are doubtful; see the notes after them.", "values": {"formation_energy_eV_per_atom": -0.161, "energy_above_hull_meV_per_atom": 77, "cohesive_energy_eV_per_atom": 4.56, "band_gap_eV": 0.0, "states_at_fermi_level_per_eV_per_atom": 0.65, "unenhanced_sommerfeld_coefficient_mJ_per_K2_per_mol_of_atoms": 1.54, "density_g_per_cm3": 12.07, "volume_Å3_per_atom": 22.65, "magnetic_order": "ferromagnetic", "kind_of_order_is_decided_in_this_method": false, "net_moment_μB_per_formula_unit": 0.29, "formation_energy_with_spin_orbit_eV_per_atom": -0.131, "band_gap_with_spin_orbit_eV": 0.0, "dimensions_of_bonding": 3, "is_polar": true, "nearest_neighbours_Å": {"Hf–Bi": 2.96, "Ti–Bi": 2.97, "Hf–Ti": 3.01}, "neighbours": {"Hf1": "5 Bi (1 at 2.96, 2 at 3.03 and 2 at 3.10 Å), 5 Hf (3 at 3.08 to 3.09 and 2 at 3.50 to 3.63 Å) and 2 Ti at 3.14 Å", "Hf2": "3 Ti (2 at 3.01 and 1 at 3.63 Å), 6 Bi (1 at 3.01, 3 at 3.09 and 2 at 3.13 Å) and 3 Hf (1 at 3.08, 1 at 3.50 and 1 at 3.63 Å)", "Ti": "6 Bi at 2.97 to 3.20 Å and 5 Hf (2 at 3.01, 2 at 3.14 and 1 at 3.63 Å)", "Bi1": "5 Hf at 2.96 to 3.13 Å and 3 Ti (1 at 3.05 and 2 at 3.07 Å)", "Bi2": "3 Ti (1 at 2.97, 1 at 3.03 and 1 at 3.20 Å), 6 Hf (2 at 3.03, 2 at 3.09 and 2 at 3.10 Å) and 2 Bi at 3.54 Å"}, "lowest_mixture_of_other_formulas": [{"formula": "HfBi", "space_group": "Cmcm", "share_of_atoms": 0.4, "formation_energy_eV_per_atom": -0.25, "structure_is_from": "the Materials Project"}, {"formula": "Hf2Bi", "space_group": "C2/m", "share_of_atoms": 0.3, "formation_energy_eV_per_atom": -0.212, "structure_is_from": "the Materials Project"}, {"formula": "Ti2Bi", "space_group": "I4/mmm", "share_of_atoms": 0.3, "formation_energy_eV_per_atom": -0.248, "structure_is_from": "the Materials Project"}], "energy_above_that_mixture_meV_per_atom": 77}, "structure": {"cell": {"a": 4.858, "b": 16.004, "c": 5.827}, "sites": [["Hf", "4a", 0, 0.0322, 0], ["Hf", "4a", 0, 0.1604, 0.4865], ["Ti", "4a", 0, 0.3738, 0.2772], ["Bi", "4a", 0, 0.2167, 0.9801], ["Bi", "4a", 0, 0.4372, 0.798]], "relaxed_in": "r²SCAN", "before_relaxation": {"source": "a calculated one from the Alexandria database", "space_group": "Cmc2_1", "cell": {"a": 4.897, "b": 16.096, "c": 5.827}, "sites": [["Hf", "4a", 0, 0.0333, 0], ["Hf", "4a", 0, 0.1591, 0.4946], ["Ti", "4a", 0, 0.3742, 0.2835], ["Bi", "4a", 0, 0.2183, 0.9875], ["Bi", "4a", 0, 0.4365, 0.7995]]}}, "notes_on_the_results": {"notes": ["The magnetic order is undecided, since the lowest states are too close to rank with confidence. DFT often gives a metal weak moments that the real one lacks, so this one's may not be real.", "Its states at the Fermi level have no value with spin–orbit coupling, since the ground state and the further runs with it and without it don't all have the same net moment, which may or may not be the coupling's doing."]}, "run_times": {"relaxation_and_ground_state": ["The learned potential PET-MAD, first guess at the structure, which DFT may not use (10 atoms): 12 s on 4 vCPUs (AMD EPYC).", "r²SCAN single point, 9 runs (10 atoms): from 31 s (162 k-points, light settings) to 83 s (400 k-points) on 4 vCPUs (Intel Xeon), summing to 9.3 min.", "r²SCAN single point, 10 runs (spin-polarised): from 65 s (20 atoms, 96 k-points, light settings) to 7.2 min (20 atoms, 200 k-points) on 16 vCPUs, summing to 24 min.", "r²SCAN relaxation, 5 runs (200 k-points): from 19 s (10 atoms, 7 steps) to 9.5 min (20 atoms, spin-polarised, 5 steps) on 16 vCPUs (Intel Xeon), summing to 20 min.", "r²SCAN single point (10 atoms, 162 k-points, spin-polarised, light settings): 3.9 min on 16 vCPUs (Intel Xeon).", "r²SCAN single point with band energies (10 atoms, 400 k-points, bands at 190 k-points, spin-polarised): 1.9 min on 16 vCPUs (Intel Xeon).", "r²SCAN single point with density of states, 2 runs (10 atoms, 100 k-points, 800-point k-mesh for the density of states, spin-polarised): 60 to 71 s each on 16 vCPUs (Intel Xeon).", "r²SCAN+SOC single point with density of states (10 atoms, 100 k-points, 800-point k-mesh for the density of states): 2.0 min on 16 vCPUs (Intel Xeon).", "Together these used 15 vCPU-hours."]}}